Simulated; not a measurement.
{"material": "amorphous SiO₂/largely crystalline HfO₂ with an oxide layer of Nb, at 10.9×10¹⁴ cations/cm²", "family": "thinner and thicker dipole layers between amorphous silica and largely crystalline hafnia", "design": {"dopant": "Nb", "codopant": null, "share": 50, "cations": 12}, "added_cations_1e14_per_cm2": {"Nb": 10.88}, "method": "Learned potentials made this structure. NEP89 quenched the two films, and PET-MAD relaxed them, and then, with every mass set to 25 u, melted the middle of the stack at 5000 K, held it at 3200 K for 4.5 ps, cooled it to 1400 K in 9 ps and then to 100 K, and relaxed it. r²SCAN at 500 eV (PAW, Γ point, dipole correction) then relaxed it for up to 12 steps, towards 0.12 eV/Å. Atoms tagged 0 stayed where the potentials put them, and those tagged 2 moved as one body. The undoped stacks' and crystalline oxides' values were calculated beforehand in the DFT code, with the same PAW files. A threshold shift is the vacuum step of a blank, which is the same stack with a layer of HfO₂, less this stack's. The blank's layer has as many cations as this one. What HSE06 adds to the blank is taken from a blank with eight. No cell was tested for whether bonds still join the silica to the hafnia.", "check_against_measurements": "At this dose the method failed its check. With La, Al and Y, mean shifts from the blank were 0.37 V off, where predicting no shift gives 0.29, though the three came out in the measured order. From the stack with no layer, which wasn't the check's zero, they were 0.20 V off. The measured values were interpolated or scaled from other doses, and the other elements and quantities are unchecked at this one. No measured shift was compared for Nb.", "limits": "There is no silicon channel, gate metal or fixed charge, and the layer was put at the interface by hand. The potentials have no explicit long-range electrostatics. PET-MAD's energies favour large dipoles more than r²SCAN's do, so it probably exaggerates differences between layers. The slab's free faces can set its gap. The melt's height is fixed by an assumed volume for each oxide, which the added thickness mostly repeats.", "note": "This is one small glass. Its step scatters from glass to glass by 0.6 to 1.2 V, depending on the layer, so only the mean of many is a prediction. A state's shares are as the DFT code divides it among the atoms, and another division would give other shares.", "zero_of_the_shifts": "The blank only adds HfO₂ to HfO₂, which should shift nothing, yet its vacuum step lies 0.41 ± 0.05 V from that of the stack with no layer, for an unknown cause. So the zero of these shifts is unsure by about that much, and those from the blank were mostly more negative than the measured ones.", "threshold_shift_of_all_cells_V": {"mean": -0.447, "standard_error": 0.063, "cells": 127, "mean_from_the_stack_with_no_layer": -0.03}, "r2SCAN": {"vacuum_step_hafnia_less_silica_eV": -1.764, "slab_gap_eV": 3.244, "highest_filled_state_shares": {"Si": 0.04, "O": 0.95, "Hf": 0.0, "Nb": 0.0}, "lowest_empty_state_shares": {"Si": 0.0, "O": 0.31, "Hf": 0.02, "Nb": 0.67}, "threshold_shift_V": 0.106, "largest_force_left_eV_per_angstrom": 0.252, "dopants": {"Nb": {"effective_coordination_number": 4.96, "oxygen_bond_angstrom": 1.938, "share_of_its_oxygens_on_Si": 0.18, "share_of_its_oxygens_on_Hf": 0.43}}, "Si_O_Si_bridges": 44, "oxygens_on_one_Si": 8, "O_O_bonds": 0}, "structure_from_the_learned_potentials": {"cell_angstrom": [10.5, 10.5, 31.0], "elements": "Si O Si Si Si O O O O Si O O Si O O O O O Si O O Si O O Si Si O Si O Si O O O O Si O O Si O Si O O O Si Si O Si Si Si O Si O O O Si O O O O O O O O Si O O O O O Si O O Hf O Hf O O O O O O Hf O O O Hf Hf O Hf O O Hf Hf Hf O O Hf O Hf O O Hf Hf Hf O Hf O O O Hf O O Hf Hf Hf O O O O O O Hf O O Hf O O O O O O O O O O Hf O O Hf Hf O O O O Nb O Nb Nb Nb O O Nb O Nb O O O O O O O O Nb Nb Nb Nb O O O O O O O Nb O O Nb O O O O O O O O O", "tags": "000010011100010000011100110110011101101110000110110000111001101111001000221212122212212122222111211121122122221122122121122111222221111112111111111111111111111111111111111111111111111111", "positions_angstrom": [[8.664, 9.329, 6.134], [10.185, 8.838, 6.074], [7.684, 6.596, 5.988], [7.259, 2.282, 8.413], [8.013, 9.491, 12.786], [2.057, 10.131, 6.056], [5.978, 1.662, 7.62], [2.939, 5.76, 11.52], [6.458, 9.286, 12.345], [2.741, 2.339, 9.064], [9.453, 3.037, 5.141], [3.985, 9.291, 7.531], [4.941, 5.082, 6.161], [10.219, 10.292, 9.443], [10.035, 4.465, 7.39], [1.264, 8.725, 8.119], [8.048, 9.364, 7.654], [1.68, 3.224, 8.187], [7.469, 8.053, 8.454], [3.959, 10.016, 12.651], [3.636, 7.313, 9.442], [2.549, 9.89, 13.476], [6.226, 5.941, 5.644], [8.746, 0.332, 5.524], [5.239, 4.344, 9.084], [4.137, 6.472, 10.746], [8.416, 2.32, 7.298], [9.218, 0.682, 10.393], [4.097, 3.216, 9.282], [5.539, 1.998, 6.074], [4.389, 0.881, 5.804], [8.948, 6.093, 11.289], [8.71, 8.036, 13.109], [7.974, 1.414, 9.618], [3.386, 0.126, 6.845], [2.208, 1.936, 10.548], [0.435, 5.076, 9.796], [2.026, 5.938, 6.008], [8.67, 10.147, 11.48], [4.986, 9.17, 11.746], [6.72, 3.682, 9.009], [6.88, 1.986, 5.151], [7.811, 8.13, 5.386], [4.512, 8.522, 8.832], [0.859, 4.606, 8.304], [10.191, 1.72, 11.161], [1.18, 1.822, 11.83], [1.22, 8.806, 6.498], [0.026, 6.218, 10.878], [5.253, 5.396, 10.316], [9.922, 4.499, 5.761], [8.8, 5.603, 5.365], [1.813, 5.718, 7.609], [5.887, 7.891, 8.313], [8.474, 6.443, 12.807], [1.123, 3.162, 12.752], [0.12, 4.283, 16.021], [4.932, 5.23, 7.764], [3.539, 5.602, 5.542], [4.66, 7.557, 11.867], [9.528, 2.444, 14.237], [0.9, 5.006, 5.244], [4.859, 9.491, 10.135], [10.415, 8.692, 9.249], [8.791, 8.11, 9.48], [0.686, 6.031, 12.355], [4.967, 3.49, 5.85], [1.839, 7.519, 5.755], [0.538, 7.68, 10.359], [8.409, 1.913, 5.727], [7.998, 6.759, 7.602], [3.024, 1.074, 8.088], [6.144, 5.2, 24.334], [7.256, 3.45, 24.043], [4.331, 10.417, 21.723], [9.977, 10.448, 23.846], [0.552, 3.398, 20.254], [7.586, 1.701, 25.857], [1.647, 5.223, 14.504], [4.778, 1.698, 25.809], [9.976, 3.443, 23.841], [3.48, 10.448, 25.432], [2.762, 10.455, 20.295], [2.008, 10.447, 24.04], [7.257, 10.452, 24.044], [1.765, 8.679, 20.152], [0.892, 1.697, 24.322], [5.818, 5.324, 22.198], [0.894, 8.698, 24.325], [2.336, 8.699, 25.855], [2.335, 1.7, 25.848], [8.732, 3.448, 25.43], [0.894, 5.196, 24.323], [9.698, 3.403, 21.723], [8.556, 8.727, 22.019], [2.095, 8.322, 13.174], [6.145, 8.702, 24.332], [8.247, 10.421, 20.135], [9.712, 6.905, 21.776], [8.583, 5.136, 21.986], [4.728, 10.45, 23.849], [4.35, 6.982, 21.675], [1.831, 5.146, 20.338], [8.731, 10.45, 25.432], [7.588, 5.199, 25.859], [8.126, 3.464, 17.924], [10.03, 1.699, 25.802], [4.778, 5.199, 25.808], [2.006, 6.948, 24.041], [6.142, 1.701, 24.332], [5.776, 3.435, 20.457], [8.539, 1.685, 21.951], [3.48, 6.947, 25.433], [3.478, 3.448, 25.432], [9.704, 10.49, 21.707], [9.975, 6.947, 23.842], [4.778, 8.697, 25.805], [3.297, 8.682, 21.907], [2.335, 5.198, 25.854], [0.284, 0.463, 20.012], [8.199, 3.415, 20.15], [8.734, 6.948, 25.433], [7.588, 8.704, 25.859], [0.629, 1.671, 22.166], [4.345, 3.458, 21.781], [3.299, 5.223, 21.867], [4.727, 6.948, 23.848], [10.03, 5.196, 25.798], [4.727, 3.448, 23.85], [2.007, 3.45, 24.037], [10.03, 8.693, 25.801], [6.885, 6.254, 13.053], [0.584, 8.706, 21.92], [5.718, 10.368, 20.196], [5.789, 1.595, 22.211], [7.095, 8.719, 20.617], [0.631, 5.23, 22.152], [7.256, 6.951, 24.049], [6.968, 1.671, 20.553], [7.037, 5.135, 20.607], [5.558, 8.786, 17.515], [8.255, 6.94, 20.296], [6.596, 1.811, 18.431], [10.275, 8.778, 18.973], [2.357, 6.453, 13.233], [2.048, 1.7, 18.446], [2.184, 0.915, 16.706], [7.665, 1.81, 14.594], [1.868, 1.797, 20.367], [1.854, 5.264, 18.146], [3.0, 3.425, 20.169], [3.621, 8.547, 16.703], [9.248, 5.137, 18.287], [10.486, 3.99, 14.128], [8.144, 10.478, 14.036], [5.743, 7.031, 20.05], [10.467, 7.031, 16.811], [2.134, 2.272, 15.653], [6.237, 0.852, 15.722], [4.953, 8.215, 14.891], [5.844, 8.659, 22.18], [6.346, 6.088, 16.036], [9.64, 0.112, 18.24], [1.312, 5.777, 16.498], [9.478, 6.975, 18.458], [6.056, 0.27, 17.392], [4.087, 5.692, 13.905], [9.383, 1.955, 18.238], [2.646, 9.96, 15.124], [3.261, 1.706, 21.88], [6.756, 2.526, 13.34], [0.301, 6.633, 20.04], [2.497, 7.192, 15.738], [6.005, 6.713, 17.832], [7.778, 7.606, 17.978], [1.582, 0.514, 12.771], [5.588, 6.603, 14.391], [4.054, 0.184, 17.116], [6.637, 5.03, 18.512], [0.385, 0.12, 16.846], [7.973, 10.18, 17.489], [7.698, 3.097, 16.079], [4.193, 6.798, 17.54], [9.174, 5.336, 13.805], [2.436, 8.816, 18.053], [2.853, 6.983, 20.167]]}, "structure_after_r2SCAN": {"cell_angstrom": [10.5, 10.5, 31.0], "elements": "Si O Si Si Si O O O O Si O O Si O O O O O Si O O Si O O Si Si O Si O Si O O O O Si O O Si O Si O O O Si Si O Si Si Si O Si O O O Si O O O O O O O O Si O O O O O Si O O Hf O Hf O O O O O O Hf O O O Hf Hf O Hf O O Hf Hf Hf O O Hf O Hf O O Hf Hf Hf O Hf O O O Hf O O Hf Hf Hf O O O O O O Hf O O Hf O O O O O O O O O O Hf O O Hf Hf O O O O Nb O Nb Nb Nb O O Nb O Nb O O O O O O O O Nb Nb Nb Nb O O O O O O O Nb O O Nb O O O O O O O O O", "tags": "000010011100010000011100110110011101101110000110110000111001101111001000221212122212212122222111211121122122221122122121122111222221111112111111111111111111111111111111111111111111111111", "positions_angstrom": [[8.664, 9.329, 6.134], [10.185, 8.838, 6.074], [7.684, 6.596, 5.988], [7.259, 2.282, 8.413], [7.956, 9.419, 12.754], [2.057, 10.131, 6.056], [5.978, 1.662, 7.62], [2.836, 5.808, 11.51], [6.372, 9.26, 12.372], [2.749, 2.348, 9.032], [9.453, 3.037, 5.141], [3.985, 9.291, 7.531], [4.941, 5.082, 6.161], [10.192, 10.267, 9.441], [10.035, 4.465, 7.39], [1.264, 8.725, 8.119], [8.048, 9.364, 7.654], [1.68, 3.224, 8.187], [7.469, 8.053, 8.454], [3.824, 10.079, 12.486], [3.602, 7.343, 9.442], [2.349, 9.857, 13.161], [6.226, 5.941, 5.644], [8.746, 0.332, 5.524], [5.233, 4.344, 9.087], [4.051, 6.468, 10.737], [8.416, 2.32, 7.298], [9.136, 0.635, 10.349], [4.102, 3.206, 9.276], [5.539, 1.998, 6.074], [4.389, 0.881, 5.804], [8.886, 6.066, 11.131], [8.595, 7.93, 13.034], [7.88, 1.325, 9.581], [3.386, 0.126, 6.845], [2.164, 1.926, 10.476], [0.45, 5.04, 9.801], [2.026, 5.938, 6.008], [8.624, 10.113, 11.473], [4.922, 9.201, 11.705], [6.72, 3.684, 9.018], [6.88, 1.986, 5.151], [7.811, 8.13, 5.386], [4.512, 8.522, 8.832], [0.859, 4.606, 8.304], [10.065, 1.771, 11.01], [1.055, 1.829, 11.656], [1.22, 8.806, 6.498], [-0.021, 6.199, 10.825], [5.176, 5.396, 10.319], [9.922, 4.499, 5.761], [8.8, 5.603, 5.365], [1.813, 5.718, 7.609], [5.887, 7.891, 8.313], [8.34, 6.347, 12.637], [1.004, 3.163, 12.572], [-0.282, 4.357, 15.875], [4.932, 5.23, 7.764], [3.539, 5.602, 5.542], [4.632, 7.565, 11.848], [9.349, 2.335, 14.097], [0.9, 5.006, 5.244], [4.876, 9.504, 10.106], [10.408, 8.676, 9.234], [8.78, 8.112, 9.479], [0.552, 6.021, 12.345], [4.967, 3.49, 5.85], [1.839, 7.519, 5.755], [0.526, 7.645, 10.321], [8.409, 1.913, 5.727], [7.998, 6.759, 7.602], [3.024, 1.074, 8.088], [5.622, 5.207, 23.844], [6.733, 3.457, 23.554], [3.845, 10.423, 21.222], [9.455, 10.454, 23.356], [0.069, 3.437, 19.79], [7.064, 1.708, 25.368], [1.524, 5.03, 14.435], [4.255, 1.704, 25.32], [9.454, 3.45, 23.352], [2.957, 10.454, 24.943], [2.242, 10.471, 19.822], [1.485, 10.453, 23.551], [6.735, 10.459, 23.554], [1.315, 8.644, 19.715], [0.37, 1.704, 23.833], [5.325, 5.328, 21.707], [0.372, 8.704, 23.836], [1.813, 8.705, 25.366], [1.812, 1.707, 25.359], [8.21, 3.454, 24.941], [0.372, 5.203, 23.834], [9.192, 3.402, 21.235], [8.051, 8.766, 21.485], [1.974, 8.309, 12.807], [5.622, 8.708, 23.842], [7.768, 10.462, 19.597], [9.219, 6.912, 21.32], [8.078, 5.104, 21.531], [4.206, 10.457, 23.36], [3.885, 6.986, 21.199], [1.364, 5.141, 19.928], [8.209, 10.456, 24.943], [7.066, 5.205, 25.37], [7.689, 3.562, 17.42], [9.507, 1.705, 25.312], [4.256, 5.206, 25.319], [1.484, 6.954, 23.552], [5.619, 1.707, 23.843], [5.296, 3.444, 19.967], [8.028, 1.687, 21.462], [2.958, 6.953, 24.944], [2.955, 3.454, 24.943], [9.202, 10.499, 21.206], [9.452, 6.953, 23.352], [4.256, 8.704, 25.316], [2.799, 8.69, 21.41], [1.813, 5.204, 25.365], [-0.264, 0.612, 19.53], [7.73, 3.42, 19.637], [8.212, 6.954, 24.944], [7.066, 8.71, 25.37], [0.134, 1.685, 21.692], [3.866, 3.456, 21.299], [2.815, 5.22, 21.435], [4.204, 6.955, 23.359], [9.508, 5.202, 25.309], [4.204, 3.454, 23.361], [1.485, 3.456, 23.548], [9.508, 8.7, 25.312], [6.745, 6.191, 12.78], [0.09, 8.724, 21.47], [5.234, 10.407, 19.691], [5.281, 1.609, 21.715], [6.626, 8.727, 20.053], [0.118, 5.251, 21.683], [6.734, 6.958, 23.56], [6.476, 1.69, 20.055], [6.56, 5.133, 20.128], [5.069, 8.873, 17.109], [7.77, 6.899, 19.912], [6.142, 1.893, 17.927], [9.818, 8.867, 18.615], [2.168, 6.456, 13.243], [1.565, 1.757, 17.983], [1.69, 0.984, 16.27], [7.433, 1.746, 14.27], [1.372, 1.816, 19.921], [1.512, 5.282, 17.818], [2.523, 3.429, 19.716], [3.214, 8.651, 16.254], [8.722, 5.271, 17.856], [10.337, 3.849, 13.975], [8.055, 10.375, 14.031], [5.259, 7.029, 19.568], [10.07, 7.105, 16.489], [1.472, 2.315, 15.178], [5.789, 0.9, 15.224], [4.545, 8.326, 14.557], [5.348, 8.668, 21.656], [6.26, 6.428, 15.643], [9.16, 0.188, 17.777], [0.923, 5.805, 16.208], [9.007, 7.089, 18.07], [5.595, 0.363, 16.911], [3.966, 5.7, 13.824], [8.93, 2.023, 17.659], [2.294, 9.958, 14.806], [2.757, 1.706, 21.42], [6.758, 2.239, 12.782], [-0.163, 6.685, 19.583], [2.047, 7.246, 15.233], [5.588, 6.8, 17.4], [7.266, 7.868, 17.841], [1.364, 0.471, 12.523], [5.388, 6.793, 14.0], [3.59, 0.29, 16.718], [6.159, 5.07, 18.017], [-0.022, 0.083, 16.44], [7.514, 10.286, 16.971], [7.234, 3.197, 15.578], [3.817, 6.798, 16.961], [9.006, 5.174, 13.576], [2.034, 8.76, 17.632], [2.402, 6.965, 19.722]]}, "run_times": ["melt and quench of 2 cells with the learned potential PET-MAD, 64 runs (186 atoms): 3,165 to 6,610 s each on 4 vCPUs (AMD EPYC, Intel Xeon).", "r²SCAN relaxation, 128 runs (186 atoms): 113 to 1,153 s each on 16 vCPUs (AMD EPYC, Intel Xeon).", "HSE06 single point, 4 runs (186 atoms): 591 to 1,228 s each on 16 vCPUs (AMD EPYC, Intel Xeon)."]}